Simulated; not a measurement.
{"series": "XPS lines: Interstitial O, in a stack of amorphous HfO₂ between TaN(001) electrodes with 4.8 more O per nm², by its depth", "what_changes": "its depth. The atom with the hole differs too, as each member says", "about": "These values are gathered from the members' own records, and the series may have further members that aren't given here. A pair of members is compared in the methods that have both. The methods disagree on it if two put it in opposite orders, each by more than any stated margin, and it's otherwise too close to tell if one is within that margin. Signs are counted likewise. A percentage is null where the mean size is within the margin. Agreement between methods doesn't show that they're right.", "quantities": [{"quantity": "the change that the defect makes in an atom's N 1s binding energy, in eV", "methods_and_checks": ["XPS binding energies by ΔSCF in VASP 6.6.1, with plane waves to 420 eV and PAW potentials, in the meta-GGA r²SCAN, the meta-GGA LAK and the GGA PBEsol, each self-consistent. A binding energy is the total energy with one core electron taken from one atom, less the ground state's, with the atoms held. The valence electrons relax about the hole. The hole is spherical and has no spin, and the other core electrons are frozen, so there are no multiplets, spin–orbit splittings, satellites or widths. The structures were relaxed beforehand in our DFT code's r²SCAN. The runs have the one k-point (¼, ¼, 0), 0.2 eV of Gaussian smearing and no spin. The electron goes to the Fermi level, so the cell stays neutral. The hole's periodic images are removed by this study's own model of a Gaussian charge between grounded plates, with the oxide's calculated optical permittivity. The metal's electrons screen the hole, partly on its own atom, whose gain is counted in the bands within about 1 eV of the Fermi level. Holes are made only in the metal and within about 5.5 Å of it, since in so small a cell a further one and its images can pull the oxide's conduction band down to the Fermi level. The defect has the lowest form that a search found near its site, from starts that were built by rule or proposed by learned potentials. It's named as it was built, and its bonds show what it became. Only a few of the added and near atoms have a hole. Most near ones were picked for a bond to an added atom or for the largest change of their potential in our DFT code, so they aren't typical. The Fermi level sets its charge. Its own images are removed by that model too, with the static permittivity and a charge that is fitted to the far atoms' levels. Each binding energy is calculated as a difference from the same line in a gas, and put on an absolute scale by the measured N 1s at 405.56 eV in NH₃ (as given in Huang, J. Chem. Theory Comput., 20, 7990, 2024). A shift uses no measured value. Against measurements, this study's HSE06 values (r²SCAN's at metals) were off on average by 0.32 eV (28.4%) in 55 shifts of atoms at interfaces or defects (with the right sign in 50 of the 51 of 0.3 eV or more), 0.33 eV (12.1%) in 16 shifts between layers (with the right sign in 16 of the 16 of 0.3 eV or more) and 0.42 eV (42% of a typical shift of 1 eV) in 38 lines counted from another element's or from a metal's Fermi level. Our marks are 25% with nine right signs in ten for each of the first two groups, and 0.5 eV for the third. By those, the first misses. Without GeO₂'s values, whose miss led us to change Ge's PAW file, the first group was 0.29 eV (26.6%) off, and the first misses. 49 more measured values have no calculated one. A measured peak's assignment to a bonding is itself often inferred, and some were measured on another shell, as Ga's and Ge's 3d. As a test of the frozen core, HSE06's shifts between gas molecules were set against all-electron ΔSCF in PySCF: N 1s was, on average over 5 shifts, 0.07 eV (2%) off. Each value is one atom's, in one small model, and atoms of one bonding differ by a few tenths of an eV in a glass. The core is frozen but for the hole."], "members": [{"member": "interstitial O, 3.2 Å into the electrode from the electrode's outer plane at interface 1: N82, 2.3 Å from the defect's centre, with bonds to five Ta", "note": "With the defect, 8 bonds beyond the defect's own atoms have formed or broken, so the changes include a rearrangement of the stack.", "r²SCAN": -1.16, "LAK": -1.22, "PBEsol": -1.05}, {"member": "interstitial O, 1.9 Å into the amorphous HfO₂ from the electrode's outer plane at interface 2: N23, 2.5 Å from the defect's centre, with bonds to five Ta", "note": "With the defect, 4 bonds beyond the defect's own atoms have formed or broken, so the changes include a rearrangement of the stack.", "r²SCAN": -0.35, "LAK": -0.35, "PBEsol": -0.34}], "agreement": {"margin": 0.1, "all methods": {"on_each_member's_sign": {"agree": 2, "disagree": 0}, "on_each_pair's_order": {"agree": 1, "disagree": 0}}, "LAK against r²SCAN": {"on_each_member's_sign": {"agree": 2, "disagree": 0}, "on_each_pair's_order": {"agree": 1, "disagree": 0}, "mean_difference": -0.03, "mean_absolute_difference_as_percent_of_the_mean_size": 4.0, "mean_absolute_difference_in_changes_between_members_as_percent_of_their_mean_size": 7.4}, "PBEsol against r²SCAN": {"on_each_member's_sign": {"agree": 2, "disagree": 0}, "on_each_pair's_order": {"agree": 1, "disagree": 0}, "mean_difference": 0.06, "mean_absolute_difference_as_percent_of_the_mean_size": 7.9, "mean_absolute_difference_in_changes_between_members_as_percent_of_their_mean_size": 12.3}}}, {"quantity": "the added atom's O 1s binding energy from the Fermi level, in eV", "methods_and_checks": ["XPS binding energies by ΔSCF in VASP 6.6.1, with plane waves to 420 eV and PAW potentials, in the meta-GGA r²SCAN, the meta-GGA LAK and the GGA PBEsol, each self-consistent. A binding energy is the total energy with one core electron taken from one atom, less the ground state's, with the atoms held. The valence electrons relax about the hole. The hole is spherical and has no spin, and the other core electrons are frozen, so there are no multiplets, spin–orbit splittings, satellites or widths. The structures were relaxed beforehand in our DFT code's r²SCAN. The runs have the one k-point (¼, ¼, 0), 0.2 eV of Gaussian smearing and no spin. The electron goes to the Fermi level, so the cell stays neutral. The hole's periodic images are removed by this study's own model of a Gaussian charge between grounded plates, with the oxide's calculated optical permittivity. The metal's electrons screen the hole, partly on its own atom, whose gain is counted in the bands within about 1 eV of the Fermi level. Holes are made only in the metal and within about 5.5 Å of it, since in so small a cell a further one and its images can pull the oxide's conduction band down to the Fermi level. The defect has the lowest form that a search found near its site, from starts that were built by rule or proposed by learned potentials. It's named as it was built, and its bonds show what it became. Only a few of the added and near atoms have a hole. Most near ones were picked for a bond to an added atom or for the largest change of their potential in our DFT code, so they aren't typical. The Fermi level sets its charge. Its own images are removed by that model too, with the static permittivity and a charge that is fitted to the far atoms' levels. Each binding energy is calculated as a difference from the same line in a gas, and put on an absolute scale by the measured O 1s at 539.9 eV in H₂O (as given in Huang, J. Chem. Theory Comput., 20, 7990, 2024). A shift uses no measured value. Against measurements, this study's HSE06 values (r²SCAN's at metals) were off on average by 0.32 eV (28.4%) in 55 shifts of atoms at interfaces or defects (with the right sign in 50 of the 51 of 0.3 eV or more), 0.33 eV (12.1%) in 16 shifts between layers (with the right sign in 16 of the 16 of 0.3 eV or more) and 0.42 eV (42% of a typical shift of 1 eV) in 38 lines counted from another element's or from a metal's Fermi level. Our marks are 25% with nine right signs in ten for each of the first two groups, and 0.5 eV for the third. By those, the first misses. Without GeO₂'s values, whose miss led us to change Ge's PAW file, the first group was 0.29 eV (26.6%) off, and the first misses. 49 more measured values have no calculated one. A measured peak's assignment to a bonding is itself often inferred, and some were measured on another shell, as Ga's and Ge's 3d. Of the shifts in the first two groups, O's 12 were 0.50 eV (32.1%) off. As a test of the frozen core, HSE06's shifts between gas molecules were set against all-electron ΔSCF in PySCF: O 1s was, on average over 15 shifts, 0.02 eV (1%) off. Each value is one atom's, in one small model, and atoms of one bonding differ by a few tenths of an eV in a glass. The core is frozen but for the hole."], "members": [{"member": "interstitial O, 3.2 Å into the electrode from the electrode's outer plane at interface 1: O314, added, with bonds to four Ta", "note": "With the defect, 8 bonds beyond the defect's own atoms have formed or broken, so the changes include a rearrangement of the stack.", "r²SCAN": 531.46, "LAK": 531.34, "PBEsol": 531.72}, {"member": "interstitial O, 2.2 Å into the amorphous HfO₂ from the electrode's outer plane at interface 1: O314, added, with bonds to two Hf and one Ta", "r²SCAN": 530.32, "LAK": 530.31, "PBEsol": 530.53}, {"member": "interstitial O, 1.9 Å into the amorphous HfO₂ from the electrode's outer plane at interface 2: O314, added, with bonds to two Hf and one Ta", "note": "With the defect, 4 bonds beyond the defect's own atoms have formed or broken, so the changes include a rearrangement of the stack.", "r²SCAN": 530.04, "LAK": 530.04, "PBEsol": 530.23}], "agreement": {"margin": 0.1, "all methods": {"on_each_member's_sign": {"agree": 3, "disagree": 0}, "on_each_pair's_order": {"agree": 3, "disagree": 0}}, "LAK against r²SCAN": {"on_each_member's_sign": {"agree": 3, "disagree": 0}, "on_each_pair's_order": {"agree": 3, "disagree": 0}, "mean_difference": -0.0433, "mean_absolute_difference_as_percent_of_the_mean_size": 0.0, "mean_absolute_difference_in_changes_between_members_as_percent_of_their_mean_size": 8.5}, "PBEsol against r²SCAN": {"on_each_member's_sign": {"agree": 3, "disagree": 0}, "on_each_pair's_order": {"agree": 3, "disagree": 0}, "mean_difference": 0.22, "mean_absolute_difference_as_percent_of_the_mean_size": 0.0, "mean_absolute_difference_in_changes_between_members_as_percent_of_their_mean_size": 4.9}}}, {"quantity": "the change that the defect makes in an atom's Ta 4f binding energy, in eV", "methods_and_checks": ["XPS binding energies by ΔSCF in VASP 6.6.1, with plane waves to 420 eV and PAW potentials, in the meta-GGA r²SCAN, the meta-GGA LAK and the GGA PBEsol, each self-consistent. A binding energy is the total energy with one core electron taken from one atom, less the ground state's, with the atoms held. The valence electrons relax about the hole. The hole is spherical and has no spin, and the other core electrons are frozen, so there are no multiplets, spin–orbit splittings, satellites or widths. The structures were relaxed beforehand in our DFT code's r²SCAN. The runs have the one k-point (¼, ¼, 0), 0.2 eV of Gaussian smearing and no spin. The electron goes to the Fermi level, so the cell stays neutral. The hole's periodic images are removed by this study's own model of a Gaussian charge between grounded plates, with the oxide's calculated optical permittivity. The metal's electrons screen the hole, partly on its own atom, whose gain is counted in the bands within about 1 eV of the Fermi level. Holes are made only in the metal and within about 5.5 Å of it, since in so small a cell a further one and its images can pull the oxide's conduction band down to the Fermi level. The defect has the lowest form that a search found near its site, from starts that were built by rule or proposed by learned potentials. It's named as it was built, and its bonds show what it became. Only a few of the added and near atoms have a hole. Most near ones were picked for a bond to an added atom or for the largest change of their potential in our DFT code, so they aren't typical. The Fermi level sets its charge. Its own images are removed by that model too, with the static permittivity and a charge that is fitted to the far atoms' levels. Each binding energy is calculated as a difference from the same line in a gas. A shift uses no measured value. Against measurements, this study's HSE06 values (r²SCAN's at metals) were off on average by 0.32 eV (28.4%) in 55 shifts of atoms at interfaces or defects (with the right sign in 50 of the 51 of 0.3 eV or more), 0.33 eV (12.1%) in 16 shifts between layers (with the right sign in 16 of the 16 of 0.3 eV or more) and 0.42 eV (42% of a typical shift of 1 eV) in 38 lines counted from another element's or from a metal's Fermi level. Our marks are 25% with nine right signs in ten for each of the first two groups, and 0.5 eV for the third. By those, the first misses. Without GeO₂'s values, whose miss led us to change Ge's PAW file, the first group was 0.29 eV (26.6%) off, and the first misses. 49 more measured values have no calculated one. A measured peak's assignment to a bonding is itself often inferred, and some were measured on another shell, as Ga's and Ge's 3d. As a test of the frozen core, HSE06's shifts between gas molecules were set against all-electron ΔSCF in PySCF: Ta 4f was, in one shift, 0.02 eV (1%) too small. Each value is one atom's, in one small model, and atoms of one bonding differ by a few tenths of an eV in a glass. The core is frozen but for the hole."], "members": [{"member": "interstitial O, 3.2 Å into the electrode from the electrode's outer plane at interface 1: Ta102, bonded to the added O, with bonds to five N, one O and one Ta", "note": "With the defect, 8 bonds beyond the defect's own atoms have formed or broken, so the changes include a rearrangement of the stack.", "r²SCAN": -0.72, "LAK": -0.79, "PBEsol": -0.61}, {"member": "interstitial O, 2.2 Å into the amorphous HfO₂ from the electrode's outer plane at interface 1: Ta116, bonded to the added O, with bonds to five N and three O", "r²SCAN": 0.12, "LAK": 0.12, "PBEsol": 0.1}, {"member": "interstitial O, 1.9 Å into the amorphous HfO₂ from the electrode's outer plane at interface 2: Ta26, bonded to the added O, with bonds to four N and two O", "note": "With the defect, 4 bonds beyond the defect's own atoms have formed or broken, so the changes include a rearrangement of the stack.", "r²SCAN": -0.1, "LAK": -0.08, "PBEsol": -0.11}], "agreement": {"margin": 0.1, "all methods": {"on_each_member's_sign": {"agree": 1, "disagree": 0, "too_close_to_tell": 2}, "on_each_pair's_order": {"agree": 3, "disagree": 0}}, "LAK against r²SCAN": {"on_each_member's_sign": {"agree": 2, "disagree": 0, "too_close_to_tell": 1}, "on_each_pair's_order": {"agree": 3, "disagree": 0}, "mean_difference": -0.0167, "mean_absolute_difference_as_percent_of_the_mean_size": 9.6, "mean_absolute_difference_in_changes_between_members_as_percent_of_their_mean_size": 10.7}, "PBEsol against r²SCAN": {"on_each_member's_sign": {"agree": 1, "disagree": 0, "too_close_to_tell": 2}, "on_each_pair's_order": {"agree": 3, "disagree": 0}, "mean_difference": 0.0267, "mean_absolute_difference_as_percent_of_the_mean_size": 14.9, "mean_absolute_difference_in_changes_between_members_as_percent_of_their_mean_size": 15.5}}}]}